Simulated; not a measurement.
{"formula": "EuMnO3", "space_group": "Pnma", "property": "the elastic constants, and the bulk, shear and Young's moduli, in a hybrid", "method": {"name": "small strains in a hybrid, starting from the crystal as relaxed in HSEsol", "program": "dft", "run_in": "HSEsol", "in_general": "The crystal is strained slightly along each independent direction, in the hybrid that relaxed it and its own magnetic order. Each cell's atoms are relaxed on a coarse k-mesh, and r²SCAN's change of stress on a fine one corrects for that, except in a magnetic or correlated insulator, or where a strain nearly closes r²SCAN's gap. The moduli are Hill's means at 0 K. The DFT code relaxes the crystal and each strained cell's atoms, and gives the stresses. Our own scripts combine them and fit the constants."}, "caution": "Some of these results are doubtful; see the notes after them.", "structure": {"cell": {"a": 5.83, "b": 7.342, "c": 5.309}, "sites": [["Eu", "4c", 0.0771, 0.25, 0.4885], ["Mn", "4a", 0, 0, 0], ["O", "4c", 0.4679, 0.25, 0.5994], ["O", "8d", 0.1715, 0.547, 0.7063]], "relaxed_in": "HSEsol", "starting_structure": "a measured one from the Crystallography Open Database"}, "values": {"bulk_modulus_in_GPa": null, "shear_modulus_in_GPa": null, "Young's_modulus_in_GPa": null}, "notes_on_the_results": {"notes": ["There are no reliable elastic constants in HSEsol. A strained cell lies 2.6 meV per atom higher than it would if its stress were linear in the strain, so the stresses give no reliable elastic constants. That can happen where a strain lets an open shell's orbitals or spins settle into another state, or where the crystal is near an instability.", "A linear fit to the stresses all the same gives, in GPa, C₁₁ = 204, C₁₂ = 148, C₁₃ = 109, C₂₂ = 335, C₂₃ = 132, C₃₃ = 274, C₄₄ = 104, C₅₅ = 76.8, C₆₆ = 95.7 (atoms relaxed under strains of about 1%, x along a and y in the plane of a and b). Hill's mean of those gives a bulk modulus of 171 GPa and a shear modulus of 80.9 GPa. These numbers may be far off, and don't count as results."]}, "run_times": {"this_calculation": ["HSEsol relaxation in a fixed cell for the elastic constants, 7 runs (20 atoms, 64 k-points, spin-polarised): from 15 min (3 steps) to 2.5 h (5 steps) on 16 vCPUs, summing to 8.6 h."]}}